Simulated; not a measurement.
{"formula": "RbCON4H", "space_group": "P-1", "property": "relaxed structure and formation energy", "method": {"name": "r²SCAN", "program": "dft", "known_error": "On compounds other than oxides and halides in our tests, it missed measured formation enthalpies by 0.06 eV per atom and volumes by 1.6% on average. Its competing phases and elements may have used one too. Put on one zero, their energies agreed within 0.13 meV per atom in nine of ten, but about one magnetic run in fifty ended in another state."}, "notes": ["A learned potential took the relaxation's first steps, and DFT finished it. No distortion of lower symmetry was looked for, except any that an order of spins or orbitals brings, so the crystal may be unstable against one.", "The hull is built from a list of measured and predicted phases of these elements, in the same method. Most of those were relaxed by a learned potential and then loosely by DFT, which in a few left the potential's cell as it was.", "An organic compound can lie far above the hull and still keep, since its bonds change only over high barriers.", "A label such as N1 counts that element's sites, in the structure's order.", "The formation energy is relative to bcc Rb, graphite, O₂ molecules, N₂ molecules and H₂ molecules.", "Our list of phases has no other structure of this formula, so none was compared.", "The gap in r²SCAN is typically 20 to 30% too narrow, by our tests."], "values": {"formation_energy_eV_per_atom": -0.408, "energy_above_hull_meV_per_atom": 208, "cohesive_energy_eV_per_atom": 4.49, "band_gap_eV": 4.16, "gap_is_direct": false, "least_direct_gap_eV": 4.17, "density_g_per_cm3": 2.53, "volume_Å3_per_atom": 13.99, "magnetic_order": "none", "dimensions_of_bonding": 3, "is_polar": false, "nearest_neighbours_Å": {"N–H": 1.05, "C–O": 1.26, "N–N": 1.29, "Rb–O": 2.86}, "neighbours": {"Rb": "3 O (1 at 2.86, 1 at 2.90 and 1 at 2.92 Å) and 7 N at 3.12 to 3.56 Å [2 more N at 3.84 to 3.86 Å]", "C": "1 O at 1.26 Å and 2 N at 1.36 and 1.37 Å", "O": "1 C at 1.26 Å and 3 Rb (1 at 2.86, 1 at 2.90 and 1 at 2.92 Å)", "N1": "1 H at 1.05 Å, 1 N at 1.35 Å and 1 C at 1.37 Å (N–N–C 110°)", "N2 and N4": "2 N at 1.29 to 1.35 Å (106 to 111° apart) and 2 Rb at 3.12 to 3.30 Å", "N3": "1 N at 1.35 Å, 1 C at 1.36 Å (N–N–C 107°) and 2 Rb at 3.50 and 3.54 Å", "H": "1 N at 1.05 Å, facing 1 N at 1.74 Å (N–H···N 168°)"}, "shortest_distances_of_other_pairs_Å": {"Rb–C": 3.52, "Rb–Rb": 3.86}, "lowest_mixture_of_other_formulas": [{"formula": "RbCON", "space_group": "R-3c", "share_of_atoms": 0.5, "formation_energy_eV_per_atom": -1.108, "structure_is_from": "our own calculations"}, {"formula": "N2", "space_group": "Pa-3", "share_of_atoms": 0.333, "formation_energy_eV_per_atom": -0.016, "structure_is_from": "the Materials Project"}, {"formula": "NH3", "space_group": "P2_13", "share_of_atoms": 0.167, "formation_energy_eV_per_atom": -0.34, "structure_is_from": "the Materials Project"}], "energy_above_that_mixture_meV_per_atom": 208}, "measured": ["Measured at 298 K: a = 4.948 Å, b = 7.119 Å, c = 7.419 Å, α = 67.29°, β = 71.89° and γ = 89.45° (He et al., Dalton Trans., 2017; COD 7043374). The relaxed volume is 1.5% smaller. In the measured cell, the relaxed fractional coordinates put every atom but H within 0.12 Å of its measured place, and every H within 0.22 Å. A measured place of H is often rough, above all where it was found with X-rays, which hardly see H and put it too near the atom that it is bonded to.", "Measured: volume 14.21 Å³/atom (298 K, diffraction)."], "structure": {"cell": {"a": 4.915, "b": 7.229, "c": 7.417, "alpha": 64.48, "beta": 72.08, "gamma": 89.65}, "sites": [["Rb", "2i", 0.1151, 0.4226, 0.2714], ["C", "2i", 0.3817, 0.9154, 0.7825], ["O", "2i", 0.3362, 0.7252, 0.8359], ["N", "2i", 0.1853, 0.0505, 0.7544], ["N", "2i", 0.3093, 0.2421, 0.6971], ["N", "2i", 0.37, 0.9677, 0.2603], ["N", "2i", 0.4257, 0.7722, 0.3104], ["H", "2i", -0.0289, 0.0243, 0.7644]], "relaxed_in": "r²SCAN", "before_relaxation": {"source": "a measured one from the Crystallography Open Database", "space_group": "P-1", "cell": {"a": 4.948, "b": 7.119, "c": 7.419, "alpha": 67.29, "beta": 71.89, "gamma": 89.45}, "sites": [["Rb", "2i", 0.1195, 0.4206, 0.2661], ["C", "2i", 0.383, 0.917, 0.787], ["O", "2i", 0.326, 0.7252, 0.8507], ["N", "2i", 0.186, 0.0529, 0.753], ["N", "2i", 0.324, 0.246, 0.681], ["N", "2i", 0.371, 0.968, 0.261], ["N", "2i", 0.417, 0.77, 0.321], ["H", "2i", 0.0086, 0.0218, 0.7743]]}}, "notes_on_the_results": {"notes": ["Without a learned potential's first steps, DFT ends in a similar structure, which isn't clearly lower.", "No moments survive from a start with parallel spins.", "The band gap is indirect, from a point near k = (0.4, 0.06, 0.14) to the zone-boundary point k = (0.5, 0, 0.5). The least direct gap lies at a point near k = (0.42, 0.02, 0.28). Here k is in the reciprocal axes of the conventional cell."]}, "run_times": {"relaxation_and_ground_state": ["r²SCAN single point, 4 runs (16 atoms): from 8 s (45 k-points, spin-polarised) to 10 s (180 k-points) on 16 vCPUs (AMD EPYC), summing to 35 s.", "r²SCAN relaxation, 3 runs (16 atoms): from 9 s (45 k-points, 6 steps) to 13 s (36 k-points, 13 steps) on 16 vCPUs (AMD EPYC), summing to 35 s.", "r²SCAN single point with band energies, 2 runs (16 atoms, 45 k-points): 6 s (bands at 47 k-points) and 8 s (bands at 161 k-points) on 16 vCPUs (AMD EPYC).", "Together these used 22 vCPU-minutes."]}}